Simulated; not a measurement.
{"formula": "Sr6CdHf(BO3)6", "space_group": "R-3", "property": "large polarons", "method": {"name": "r²SCAN, by Fröhlich's model and Feynman's solution of it, from the band masses, the Born charges and the vibrations at Γ", "program": "dft", "known_error": "In our tests on six simple semiconductors and halides, the electrons' coupling lay within 20% of the value that follows from measurements in five (listed by Devreese, arXiv:cond-mat/0004497) and was half of it in CuCl (whose measured phonon we took from memory), and holes, edges of d or f bands and compounds of Pb, Bi or Po weren't tested."}, "notes": ["Spin–orbit coupling is left out. Where an edge is made of the levels of Hf, other than s levels, it can change that carrier's mass severalfold, and the other values change with the mass.", "Masses are in electron masses, at the polar phonons' energy from each band edge, and α is the Fröhlich coupling. The model leaves out short-range forces, which can trap a carrier whatever its α.", "Here k is in the reciprocal vectors of the cell that is given.", "The remaining notes are on the crystal's structure and ground state.", "The gap in r²SCAN is typically 20 to 30% too narrow, by our tests."], "caution": "Some of these results are doubtful; see the notes after them.", "values": {"electron_frohlich_coupling": 3.23, "electron_polaron_binding_meV": 177, "electron_polaron_mass_m_e": 1.3, "hole_frohlich_coupling": 8.63, "hole_polaron_binding_meV": null, "hole_polaron_mass_m_e": null, "mean_longitudinal_polar_phonon_meV": 52}, "structure": {"cell": {"a": 12.229, "c": 9.318}, "sites": [["Sr", "18f", 0.0343, 0.467, 0.3125], ["Cd", "3a", 0, 0, 0], ["Hf", "3b", 0, 0, 0.5], ["B", "18f", 0.0599, 0.1947, 0.2364], ["O", "18f", 0.0092, 0.265, 0.1883], ["O", "18f", 0.031, 0.8666, 0.1533], ["O", "18f", 0.0443, 0.1591, 0.3817]], "relaxed_in": "r²SCAN", "starting_structure": "a calculated one from the Materials Cloud three-dimensional crystals database, as copied in the data set Massive Atomic Diversity"}, "ground_state": {"method": "r²SCAN", "program": "dft", "energy_above_hull_meV_per_atom": 0, "magnetic_order": "none"}, "notes_on_the_results": {"notes": ["ε∞ is 3.12 and ε₀ is 11.9, and 1/ε∞ − 1/ε₀, as a mean over directions, is 0.237. The longitudinal polar modes that screen most lie between 24 and 168 meV. One mean stands for them only roughly.", "Electrons, at Γ: the conductivity mass is 0.64, and α uses ⟨√m⟩² = 0.64. Summed over the polar modes, α is 3.23, and with a mean phonon of 52 meV the length √(ħ/2mω) is 10.7 Å. The polaron is bound by 177 meV, and its mass is 1.3.", "Holes, at the zone-boundary point k = (0, 1, 0.5): the conductivity mass is 4.6, and α uses ⟨√m⟩² = 4.5, over 2 bands. Summed over the polar modes, α is 8.63, and with a mean phonon of 52 meV the length √(ħ/2mω) is 4.0 Å. The polaron is bound by 564 meV, and its mass is 270. The bands' mixing, which is left out, would make the polaron heavier. By direction and band, the masses run from about 2.1 to 12 or more, so one mass stands for them only roughly. The polaron's binding and mass count as no value, since so strongly coupled a carrier may well trap itself and hop, which a large polaron's model doesn't describe."]}, "run_times": {"this_property": ["r²SCAN DFPT Γ-point phonons, permittivity and Born charges with their ground state (32 atoms, 3×3×3 k-mesh, further k-points of its own for the field's response): 61 s on 16 vCPUs (AMD EPYC).", "r²SCAN single point with band energies, 2 runs (32 atoms, 3×3×3 k-mesh, bands at 77 k-points): 19 to 20 s each on 16 vCPUs (AMD EPYC).", "Together these used 27 vCPU-minutes."]}}